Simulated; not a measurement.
{"formula": "TiTaPd2", "space_group": "P4/mmm", "property": "orbital make-up of the electronic states", "method": {"name": "r²SCAN, with Löwdin's projections of the states", "program": "our DFT code", "known_error": "In our tests on 61 crystals, our DFT code and VASP agreed within 0.05 eV on a centre and 1 point on a share nine times in ten, but another choice of orbitals often changes a share by 10 to 60% of itself, and typically moves a centre by 0.1 eV, or by 0.3 for an early metal's d and 0.7 for a metal's p."}, "notes": ["Our DFT code projects the states on free atoms' orbitals, made orthogonal by Löwdin's method, and our own script averages over energy, so counts and shares are approximate.", "A shell's centre is the mean energy of the middle 80% of its filled states, over all its element's atoms, and its marks are the means around their 10% and 90% points. Its count includes its share of the bonds, so a formally empty shell has one too.", "Energies are from the Fermi level, and states are counted down to −12 eV, or −17 for Ti 3d and Ta 5d. A shell may have gaps between its marks, so its centre is a mean and needn't be a level. Weight in a distant band can pull a mark far out, and the centre too.", "Densities of states are of both spins, and are converged to about 5%, except beside narrow peaks and in dips. Those at the Fermi level are averaged over about 0.1 eV, so beside a steep edge they take in its tail.", "The rest of the states lies in shells that aren't named, such as most elements' outer s, or in no orbital, as between the atoms. Most metals' empty p shells aren't projected on, so their neighbours' counts and shares take in part of that weight.", "These states are calculated without spin–orbit coupling, which would split Ta 5d.", "The remaining notes are on the crystal's structure and ground state.", "r²SCAN can give a metal moments that are too large, or that the real one lacks, and can choose the wrong order."], "caution": "The crystal's structure or ground state is in some doubt; see the notes after the results.", "structure": {"cell": {"a": 2.813, "c": 7.953}, "sites": [["Ti", "1a", 0, 0, 0], ["Ta", "1b", 0, 0, 0.5], ["Pd", "2h", 0.5, 0.5, 0.2447]], "relaxed_in": "r²SCAN", "starting_structure": "a calculated one from the Alexandria database"}, "values": {"filled_shells": {"Ti 3d": {"electrons_per_atom": 2.8, "centre_eV": -1.77, "lower_mark_eV": -4.7, "upper_mark_eV": -0.2}, "Ta 5d": {"electrons_per_atom": 4.0, "centre_eV": -2.39, "lower_mark_eV": -5.3, "upper_mark_eV": -0.4}, "Pd 4d": {"electrons_per_atom": 9.2, "centre_eV": -3.88, "lower_mark_eV": -5.3, "upper_mark_eV": -2.2}}, "states_at_the_fermi_level_per_eV_per_atom": 0.74, "mean_states_per_eV_per_atom_in_ranges_from_the_fermi_level": {"−1.5 to 0 eV": 0.84, "−0.3 to 0 eV": 0.84, "0 to 0.3 eV": 0.74, "0 to 1.5 eV": 0.89}, "shares_at_the_fermi_level_percent": {"Ti 3d": 35, "Ta 5d": 34, "Pd 4d": 19, "the rest": 12}, "states_at_the_fermi_level_per_eV_per_atom_of_its_element": {"Ti 3d": 1.05, "Ta 5d": 1.0, "Pd 4d": 0.28}}, "ground_state": {"method": "r²SCAN", "program": "our DFT code", "energy_above_hull_meV_per_atom": 83, "magnetic_order": "antiferromagnetic", "kind_of_order_is_decided_in_this_method": false}, "notes_on_the_results": {"notes": ["Within 1.5 eV of the Fermi level the density of states, per eV and atom and averaged over about 0.1 eV, is highest (1.25) at +1.10 eV. Within 1.5 eV of the Fermi level it is lowest (0.68) at +0.50 eV.", "The remaining notes are on the crystal's structure and ground state.", "The magnetic order is undecided, since the lowest states are too close to rank with confidence."]}, "run_times": {"this_property": ["Our DFT code, r²SCAN single point with density of states (8 atoms, 507 k-points, 2,645-point k-mesh for the density of states, spin-polarised): 21 s on 16 vCPUs (AMD EPYC)."]}}